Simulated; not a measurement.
{"formula": "CuNi5Te8", "space_group": "F-43m", "property": "Bader charges", "method": {"name": "r²SCAN, with Bader's analysis of the density", "program": "our DFT code", "known_error": "In our tests on over 100 crystals, our DFT code's and VASP's mean charges of an element differed by 0.01 e in the median, and by about 0.3 e at most, in perchlorates, where our DFT code's match a calculation with all the electrons."}, "notes": ["Sites are numbered by element in the order of the structure's list, and are given only where an element's atoms differ by 0.05 e or more.", "A Bader charge is not an oxidation state: in a salt it's usually smaller, and in an alloy it also counts how the atoms share the space.", "Our own script averages the atoms' charges, and gives any maximum of the density on a bond between two like atoms of a non-metal or metalloid to those atoms.", "Electrons between the atoms, as in an electride, count as an atom's unless the density has a maximum there.", "The values leave out spin–orbit coupling."], "values": {"mean_charges_e": {"Cu": 0.14, "Ni": 0.1, "Te": -0.08}, "charges_of_unlike_sites_e": {"Ni1": 0.04, "Ni2": 0.12}, "mean_basin_volumes_Å3": {"Cu": 16.6, "Ni": 13.2, "Te": 28.3}}, "structure": {"cell": {"a": 10.732}, "sites": [["Cu", "4a", 0, 0, 0], ["Ni", "4c", 0.25, 0.25, 0.25], ["Ni", "16e", 0.625, 0.625, 0.625], ["Te", "16e", 0.3836, 0.3836, 0.3836], ["Te", "16e", 0.8644, 0.8644, 0.8644]], "relaxed_in": "r²SCAN", "starting_structure": "a calculated one from the Alexandria database"}, "ground_state": {"method": "r²SCAN", "program": "our DFT code", "energy_above_hull_meV_per_atom": 6, "magnetic_order": "none"}, "run_times": {"this_property": ["Our DFT code, r²SCAN single point with Bader charges (14 atoms, 432 k-points): 56 s on 4 vCPUs (AMD EPYC)."]}}